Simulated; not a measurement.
{"formula": "NaAlGe", "space_group": "P4/nmm", "property": "surface energy and work function", "of": {"face": "(1 0 0)", "termination": "NaAlGe, with NaAlGe at 2.07 Å beneath it as cut"}, "method": {"name": "r²SCAN on a slab", "program": "dft", "known_error": "In our r²SCAN tests, work functions were 0.2 eV too low on average and up to 0.7 (37 faces of 16 crystals), and five elements' mean surface energies within 21% of measurement; compounds' are untested."}, "notes": ["The surface stress is rough: in our test on one face of a metal, it went from 0.8 to 1.9 N/m with the mesh and the thickness.", "The slab is bare and stoichiometric. A learned potential (PET-OMat) chose its cut and starting positions, from which r²SCAN relaxed it. A reconstruction may have been missed, and no other thickness was tried."], "caution": "The crystal's structure or ground state is in some doubt; see the notes after the results.", "values": {"surface_energy_J_per_m2": 0.61, "work_function_eV": 3.33, "tensile_surface_stress_averaged_over_directions_N_per_m": 0.3, "outer_atoms_move_out_from_slab_middle_A": {"Na": 0.04, "Al": -0.16, "Ge": 0.0}}, "structure": {"origin_choice": 2, "cell": {"a": 4.144, "c": 7.357}, "sites": [["Na", "2c", 0.25, 0.25, 0.3614], ["Al", "2a", 0.75, 0.25, 0], ["Ge", "2c", 0.25, 0.25, 0.7863]], "relaxed_in": "r²SCAN", "starting_structure": "a measured one from the Crystallography Open Database", "slab": {"atoms": 24, "thickness_A": 16.6, "surface_cell": {"a": 4.14, "b": 7.36, "gamma": 90.0}}}, "ground_state": {"method": "r²SCAN", "program": "dft", "energy_above_hull_meV_per_atom": 0, "magnetic_order": "none"}, "notes_on_the_results": {"notes": ["The slab has a gap of 0.10 eV, at whose middle the Fermi level is taken.", "The cut breaks 13.1 Na–Ge (3.13 Å), 6.6 Al–Al (2.93 Å), 6.6 Al–Ge (2.60 Å), 6.6 Na–Al (3.37 Å) and 6.6 Na–Na (3.57 Å) bonds per nm², for the two new faces together.", "Another cut of this face gives 0.65 J/m².", "The remaining notes are on the crystal's structure and ground state.", "The ground state's bands, in r²SCAN, touch or overlap only slightly, and that functional can close a real gap."]}, "run_times": {"this_property": ["The learned potential PET-OMat, first guess at the structure, which DFT may not use (6 atoms): 8 s on 4 vCPUs (AMD EPYC).", "The learned potential PET-OMat, screening and relaxations of candidate slabs, 3 runs (at most 112 atoms): from 34 s (1 face) to 2.4 min (12 faces) on 16 vCPUs, summing to 3.7 min.", "r²SCAN relaxation in a fixed cell, 4 runs (cell with vacuum): from 11 s (12 atoms, 81 k-points, 4 steps) to 1.7 min (48 atoms, 27 k-points, 4 steps) on 16 vCPUs (Intel Xeon), summing to 2.8 min.", "r²SCAN single point, 4 runs: from 26 s (6 atoms, 1,764 k-points) to 67 s (6 atoms, 1,792 k-points) on 4 vCPUs (Intel Xeon), summing to 3.1 min.", "r²SCAN single point, 4 runs: from 37 s (24 atoms, 112 k-points, cell with vacuum) to 2.0 min (48 atoms, 56 k-points, cell with vacuum) on 16 vCPUs (Intel Xeon), summing to 4.0 min.", "r²SCAN single point with band energies (24 atoms, 112 k-points, bands at 26 k-points, cell with vacuum): 39 s on 16 vCPUs (Intel Xeon).", "Together these used 3.2 vCPU-hours.", "These runs were for 4 cuts of its faces together."]}}